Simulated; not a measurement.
{"material": "amorphous Ti₄₀La₃₇Bi₂₃ oxide", "family": "optical oxide films and glasses", "design": {"base": "Ti", "second": "Bi", "second_percent": 23, "third": "La", "third_percent": 37, "fourth": null, "fourth_percent": 0}, "nominal_atomic_percent": {"Bi": 8.52, "La": 13.7, "O": 62.96, "Ti": 14.81}, "method": "One cell of this glass, which learned potentials quenched from the melt and DFT then relaxed. One cell's values scatter about the glass's. Springs kept the hot anions from pairing. So fast a quench leaves more disorder than a real glass has, and the composition may really crystallise or unmix. VASP then calculated the cells in r²SCAN+rVV10 at one k-point, without spin. A cell counts as relaxed if no force is over 0.15 eV/Å. A learned potential proposes how the ions follow a strain or a field, and directions in which it slides are pinned. That can leave one cell's modulus a fifth too high. The moduli are Voigt's averages, an upper bound. Neighbours are counted within 1.32 times the cation's usual distance to its three nearest anions, and their means are over the cations. The mean bond length averages each kind of bond's median. The formation energy is from the elements' crystals and molecules, whose runs had their own cutoff and k-meshes, with no correction. ε∞ and the Born charges are plain r²SCAN's. ε∞ and the Born charges are from our DFT code, by perturbation theory on a 3×3×3 mesh, and the ions' part of κ from its r²SCAN+rVV10 forces at one k-point. For the charges and the ions' part, our DFT code first relaxed each cell's atoms and volume again, in r²SCAN+rVV10. ε∞, the other values and any relaxed structure shown are of the cells as VASP had relaxed them. The spectrum is VASP's r²SCAN+U, with a U of 3 eV on La's 4f shell, in Dudarev's form. It is of independent electrons on a 2×2×2 mesh, with the empty bands raised by HSE06's shift from r²SCAN+U's levels. Tauc's line is fitted where α is 30,000 to 200,000 per cm, and no gap is given where it ends well below the cells' lowest transitions. The index is at 633 nm, from our DFT code's ε∞, with that spectrum's dispersion.", "check_against_measurements": {"summary": "Against measurements on dense films and bulk glasses of oxides and oxynitrides, this method's mean error, and its root-mean-square error in a change, were: density 1% low and 5% (45 cases); Young's modulus 18% low and 21% (29 cases); index 1% high and 3% (34 cases); dielectric constant κ 3% low and 37% (76 cases); Tauc gap 13% low and 23% (31 cases, and 1 with no value). Over amorphous materials of all sorts, they were 1% high and 2% for 50 bond lengths, and 1% high and 13% for 53 coordination numbers. No formation energy or thermal conductivity was compared. Those cases had ε∞, the Born charges and the forces from VASP, so the index and κ with our DFT code's haven't been compared with measurements. Those cases had no U on La, so the Tauc gap and the index with it haven't been compared with measurements.", "properties": {"density": {"bar": "met", "least_change_taken_as_resolved": "12%"}, "Young's modulus": {"bar": "missed, with an error in a change of 21% (23% among films), against a bar of 11% and 64% for predicting no change", "least_change_taken_as_resolved": "26%"}, "refractive index": {"bar": "missed, with an error in a change of 4.1% among films, against a bar of 3.5% and 19% for predicting no change", "least_change_taken_as_resolved": "7%"}, "dielectric constant κ": {"bar": "missed, with an error in a change of 37% (45% among films), against a bar of 15% and 90% for predicting no change", "least_change_taken_as_resolved": "57%"}, "Tauc gap": {"bar": "missed, with an error in a change of 23%, against a bar of 9% and 39% for predicting no change", "least_change_taken_as_resolved": "26%"}, "mean bond length": {"bar": "missed, with an error in a change of 2.7% among films, against a bar of 2% and 22% for predicting no change", "least_change_taken_as_resolved": "4%"}, "mean coordination number": {"bar": "missed, with an error in a change of 13% (15% among films), against a bar of 10% and 69% for predicting no change", "least_change_taken_as_resolved": "17%"}}}, "known_limit": "In the comparison with measurements, five of nine films with much La or Zr had a calculated κ of 1.6 to 1.8 times the measured one, though two of LaLuO₃ had a third too little. So a rise in κ that comes from adding either may not be real.", "atoms_in_the_cell": {"Bi": 9, "La": 13, "O": 61, "Ti": 14}, "density_g_per_cm3": 6.171, "youngs_modulus_gpa": 69.319, "mean_coordination": 6.056, "mean_bond_length_angstrom": 2.261, "formation_energy_ev_per_atom": -3.056, "static_dielectric_constant": 25.195, "refractive_index": 2.226, "tauc_gap_ev": 4.141, "bulk_modulus_gpa": 62.174, "shear_modulus_gpa": 26.374, "electronic_dielectric_constant": 4.721, "hse06_gap_between_levels_at_gamma_ev": 3.922, "failures": [], "structure_from_the_learned_potential": {"cubic_cell_side_angstrom": 11.27, "positions_angstrom": {"Bi": [[5.237, 8.695, 10.138], [6.623, 5.248, 8.661], [10.255, 5.756, 3.35], [1.793, 0.28, 6.38], [7.648, 2.767, 3.305], [2.481, 6.649, 1.365], [9.706, 2.615, 6.066], [3.405, 0.621, 0.134], [1.716, 8.971, 9.71]], "La": [[7.33, 2.009, 9.997], [9.744, 10.572, 4.476], [3.283, 9.96, 3.396], [6.51, 8.061, 2.689], [4.873, 2.936, 6.465], [0.232, 3.273, 0.653], [3.208, 5.955, 8.071], [4.041, 2.847, 2.657], [7.585, 5.642, 5.484], [0.965, 8.071, 5.712], [8.878, 6.344, 0.206], [5.442, 8.451, 6.465], [8.787, 9.158, 7.753]], "O": [[1.726, 8.221, 3.249], [3.077, 7.747, 10.827], [2.501, 1.702, 4.832], [4.788, 4.813, 10.095], [6.524, 3.493, 4.884], [3.899, 4.916, 1.18], [4.952, 7.329, 8.642], [1.646, 5.105, 11.063], [10.023, 10.724, 10.83], [5.236, 1.572, 0.909], [8.106, 8.59, 0.509], [5.29, 5.215, 6.977], [6.12, 9.829, 8.422], [8.283, 6.541, 3.204], [2.625, 4.025, 6.634], [6.127, 4.047, 2.161], [10.5, 8.334, 3.954], [2.568, 3.543, 9.072], [9.488, 6.962, 9.267], [7.42, 7.418, 7.005], [10.889, 1.488, 4.658], [10.647, 9.772, 6.526], [5.189, 0.973, 9.575], [5.673, 0.438, 6.496], [1.624, 5.831, 4.484], [8.98, 0.506, 8.604], [8.1, 1.107, 4.8], [5.798, 1.028, 3.442], [10.209, 10.145, 2.014], [3.428, 7.137, 5.885], [1.421, 3.336, 3.125], [9.187, 3.98, 4.441], [2.76, 0.761, 2.267], [2.9, 9.863, 5.818], [0.99, 10.764, 3.895], [6.371, 6.63, 0.72], [7.451, 0.231, 0.366], [9.915, 4.648, 1.535], [3.364, 1.033, 7.583], [6.481, 3.152, 8.221], [10.971, 7.222, 1.43], [0.182, 1.93, 8.081], [7.737, 9.93, 5.736], [0.365, 4.92, 8.471], [1.661, 7.719, 8.08], [5.74, 6.792, 4.631], [2.727, 2.64, 0.423], [4.094, 7.303, 2.8], [1.339, 9.733, 1.033], [3.598, 9.937, 9.223], [0.914, 0.749, 10.571], [9.807, 2.371, 10.434], [7.34, 4.323, 10.923], [8.77, 4.708, 7.491], [3.791, 4.429, 4.395], [0.297, 3.749, 6.002], [4.98, 10.099, 1.467], [10.291, 6.825, 6.46], [7.623, 10.346, 2.595], [0.027, 1.299, 1.875], [5.501, 9.727, 4.351]], "Ti": [[3.98, 6.289, 4.395], [1.799, 4.123, 4.835], [6.144, 0.146, 1.786], [5.838, 4.939, 0.607], [4.769, 11.259, 8.226], [1.181, 3.473, 7.798], [1.101, 1.297, 3.506], [3.127, 4.132, 10.735], [0.166, 8.652, 2.422], [8.656, 10.193, 0.912], [0.193, 11.101, 0.737], [10.1, 5.871, 7.928], [6.577, 11.184, 5.01], [10.447, 1.035, 9.463]]}}, "structure_relaxed_by_dft": {"cubic_cell_side_angstrom": 11.279, "positions_angstrom": {"Bi": [[5.277, 8.699, 10.164], [6.621, 5.289, 8.664], [10.27, 5.772, 3.312], [1.775, 0.287, 6.37], [7.652, 2.754, 3.29], [2.474, 6.641, 1.366], [9.685, 2.623, 6.097], [3.402, 0.617, 0.132], [1.746, 8.981, 9.733]], "La": [[7.356, 2.024, 9.988], [9.771, 10.6, 4.472], [3.289, 9.99, 3.414], [6.5, 8.091, 2.673], [4.873, 2.923, 6.498], [0.237, 3.257, 0.64], [3.208, 5.954, 8.075], [4.05, 2.841, 2.671], [7.572, 5.606, 5.451], [0.992, 8.087, 5.718], [8.821, 6.333, 0.262], [5.453, 8.457, 6.482], [8.863, 9.062, 7.692]], "O": [[1.741, 8.237, 3.237], [3.107, 7.743, 10.851], [2.529, 1.693, 4.819], [4.815, 4.811, 10.102], [6.492, 3.477, 4.875], [3.899, 4.912, 1.18], [4.986, 7.292, 8.676], [1.663, 5.107, 11.058], [10.014, 10.762, 10.849], [5.231, 1.573, 0.906], [8.071, 8.62, 0.478], [5.305, 5.229, 6.951], [6.137, 9.817, 8.422], [8.273, 6.523, 3.125], [2.627, 4.025, 6.628], [6.131, 4.038, 2.155], [10.516, 8.334, 3.973], [2.593, 3.568, 9.062], [9.414, 6.896, 9.312], [7.412, 7.37, 6.995], [10.905, 1.489, 4.681], [10.705, 9.836, 6.517], [5.21, 0.956, 9.59], [5.716, 0.451, 6.509], [1.494, 5.837, 4.547], [8.964, 0.556, 8.625], [8.114, 1.104, 4.793], [5.805, 1.033, 3.442], [10.209, 10.146, 2.022], [3.438, 7.143, 5.864], [1.403, 3.335, 3.137], [9.178, 3.966, 4.438], [2.763, 0.758, 2.26], [2.888, 9.861, 5.817], [0.988, 10.781, 3.899], [6.348, 6.642, 0.712], [7.471, 0.267, 0.391], [9.929, 4.632, 1.518], [3.391, 1.023, 7.587], [6.493, 3.166, 8.217], [10.957, 7.201, 1.484], [0.188, 1.935, 8.113], [7.762, 9.923, 5.741], [0.384, 4.942, 8.473], [1.68, 7.717, 8.086], [5.779, 6.823, 4.617], [2.732, 2.643, 0.425], [4.105, 7.32, 2.801], [1.321, 9.723, 1.007], [3.632, 9.924, 9.224], [0.902, 0.778, 10.607], [9.813, 2.403, 10.429], [7.351, 4.342, 10.936], [8.822, 4.689, 7.424], [3.745, 4.472, 4.366], [0.297, 3.719, 6.03], [4.991, 10.111, 1.466], [10.279, 6.968, 6.603], [7.625, 10.344, 2.597], [0.02, 1.295, 1.892], [5.507, 9.742, 4.374]], "Ti": [[4.04, 6.31, 4.389], [1.784, 4.143, 4.844], [6.143, 0.164, 1.782], [5.832, 4.937, 0.599], [4.788, 11.259, 8.232], [1.18, 3.472, 7.802], [1.086, 1.327, 3.515], [3.143, 4.128, 10.737], [0.165, 8.662, 2.442], [8.648, 10.209, 0.925], [0.178, 11.107, 0.747], [10.103, 5.865, 7.968], [6.602, 11.191, 5.024], [10.44, 1.038, 9.482]]}}, "run_times": ["r²SCAN response to a field in our DFT code, 8 runs (97 to 100 atoms): 35 to 44 s each on one H100.", "r²SCAN+rVV10 relaxation in our DFT code, 4 runs (97 to 100 atoms): 114 to 137 s each on 8 vCPUs (AMD EPYC, Intel Xeon).", "r²SCAN+rVV10 force constants in our DFT code, along moves proposed by the learned potential PET-MAD-S 1.6, 4 runs (97 to 100 atoms): 185 to 230 s each on 8 vCPUs (AMD EPYC, Intel Xeon)."]}